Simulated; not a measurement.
{"material": "Pm-3m ScPd₃(111) on I4/mcm W₅Si₃(101)", "family": "joints between two conductors", "design": {"substrate": "W5Si3", "film": "ScPd3", "fit": 1}, "method": "One abrupt interface between two stoichiometric slabs in vacuum, at 0 K, with the film strained to the substrate. Indices are on the axes of each space group's standard setting. Each crystal was relaxed beforehand in r²SCAN+rVV10 in VASP. The learned potential PET-MAD ranked its faces and endings, and with D3 chose the arrangement, and but for magnetic metals and some other magnets set the film's thinning and inner displacements and each slab's far face, which DFT holds as they are. r²SCAN+rVV10 in our DFT code (PAW, 480 eV, dipole correction) relaxed up to 6 Å on each side of the interface, and the same atoms of each slab alone, for up to three pairs of endings. The values are those of the pair with the highest work of separation less the cost of its two cuts, which is the potential's less what the bare slabs gain in DFT.", "check_against_measurements": {"summary": "The works were compared with published values for 30 pairs. The 6 pairs of solid elements, whose values rest on estimated surface energies, were 0.27 J/m² off (root mean square), but the 24 of a metal on a carbide, nitride or boride, mostly measured as liquid drops and then raised by 28% (the median by which the solid metals' calculated surface energies exceed their liquids' measured surface tensions), were 1.3 J/m² too high on average, and their differences hardly beat predicting none (1.15 against 1.26 J/m²). The work functions of 41 faces, nearly all of elements, were 0.31 eV off, and 0.11 eV too low on average. Works between other compounds, and the distance, are unchecked. About a fifth of the library was added after this comparison: most of its magnets, ordered alloys and semimetals, every crystal of over 24 atoms, and those with Pr, Nd or a noble gas.", "properties": {"work of separation": {"bar": "missed, with an error in a change of 1.18 J/m², against a bar of 0.45 and 1.44 for predicting no change", "least_change_taken_as_resolved": "1.45 J/m²"}, "contact potential": {"bar": "missed, with an error in a change of 0.41 eV, against a bar of 0.30 and 0.82 for predicting no change", "least_change_taken_as_resolved": "0.45 eV"}}}, "warnings": ["Nothing tests how far the two crystals would react in time, or whether this interface could be grown. Other faces, endings or oxygen contents can give very different values."], "substrate": {"formula": "W5Si3", "space_group": "I4/mcm", "lattice_lengths_A": [9.595, 9.595, 4.925], "face": "(101)", "cells_in_the_ending": 1, "outer_planes_before_relaxing": "W, WSi at 0.5 Å, W₂Si at 0.8 Å, Si at 1.1 Å", "on_the_relaxed_bare_face": "each element's outermost atom lies at a depth of 0.0 Å for W and 0.1 Å for Si", "bare_work_function_eV": 4.77}, "film": {"formula": "ScPd3", "space_group": "Pm-3m", "lattice_lengths_A": [3.966, 3.966, 3.966], "face": "(111)", "cells_in_the_ending": 1, "outer_planes_before_relaxing": "ScPd₃, ScPd₃ at 2.3 Å", "on_the_relaxed_bare_face": "each element's outermost atom lies at a depth of 0.0 Å for Pd and 0.1 Å for Sc", "note": "The lattice lengths are the unstrained crystal's, and the bare levels the strained film's.", "bare_work_function_eV": 4.56}, "fit": "4 cells of ScPd₃(111) on 2 of W₅Si₃(101), with [1-21] along [010], in 103.5 Å² and 192 atoms; the film is strained by −1.2% and −3.8% in the plane and +2.1% along its normal", "values": {"work_of_separation_J_per_m2": 3.89, "shortest_distance_across_A": 2.41, "contact_potential_eV": -0.21}, "standard_errors": {}, "definitions": {"work_of_separation_J_per_m2": "The energy to part the interface into two relaxed slabs, with the film still strained.", "shortest_distance_across_A": "The shortest distance between an atom of the substrate and one of the film.", "contact_potential_eV": "The film's work function less the substrate's, on the bare faces that join."}, "search": ["the learned potential PET-MAD, with D3's dispersion, relaxed 48 placings of 3 pairs of endings, and has a work of separation of 3.96 J/m² for this one", "W₅Si₃ ends, before relaxing and in one cell of its face, in W, WSi at 0.5 Å, W₂Si at 0.8 Å, Si at 1.1 Å", "ScPd₃ ends, before relaxing and in one cell of its face, in ScPd₃, ScPd₃ at 2.3 Å"], "other_endings": ["in the same DFT with W₅Si₃ ending in WSi, W₂Si at 0.4 Å, Si at 0.7 Å, W at 1.1 Å, which ranks 0.19 J/m² behind: contact potential −0.09 eV and work of separation 3.94 J/m², with a bare work function of 4.65 eV for W₅Si₃ and Pd–Si nearest across (its joined cell's furthest atom, of Pd, moved 0.85 Å)", "in the same DFT with W₅Si₃ ending in W, W at 0.7 Å, WSi at 1.2 Å, W₂Si at 1.5 Å, which ranks 0.34 J/m² behind: contact potential +0.12 eV and work of separation 3.78 J/m², with a bare work function of 4.43 eV for W₅Si₃ and Pd–Si nearest across (its joined cell's furthest atom, of Pd, moved 0.82 Å)"], "bonding": "shortest distance across 2.41 Å (Pd–Si, the film's atom first); contacts within 1.17 times their covalent radii and 0.7 Å of both atoms' shortest: Pd–Si 12.6 per nm² at 2.41–2.80 Å, Pd–W 17.4 per nm² at 2.61–3.03 Å, Sc–Si 4.8 per nm² at 2.82–3.05 Å, Sc–W 4.8 per nm² at 2.84–3.10 Å", "structure": {"cell_A": [[-6.378, 7.169, 0.0], [-8.058, -7.169, 0.0], [0.0, 0.0, 38.4]], "symbols": "W Si W W Si W Si W W Si W W Si W Si W W Si W W Si W Si W W Si W W Si W Si W W Si W W Si W Si W W Si W W Si W Si W W Si W W Si W Si W W Si W W Si W Si W W Si W W Si W Si W W Si W W Si W Si W W Si W W Si W Si W W Si W W Si W Si W Sc Pd Pd Pd Sc Pd Pd Pd Sc Pd Pd Pd Sc Pd Pd Pd Sc Pd Pd Pd Sc Pd Pd Pd Sc Pd Pd Pd Sc Pd Pd Pd Sc Pd Pd Pd Sc Pd Pd Pd Sc Pd Pd Pd Sc Pd Pd Pd Sc Pd Pd Pd Sc Pd Pd Pd Sc Pd Pd Pd Sc Pd Pd Pd Sc Pd Pd Pd Sc Pd Pd Pd Sc Pd Pd Pd Sc Pd Pd Pd Sc Pd Pd Pd Sc Pd Pd Pd Sc Pd Pd Pd Sc Pd Pd Pd", "substrate_atoms": 96, "positions_from_the_learned_potential_A": [[-8.42, -3.94, 6.55], [-4.19, 0.55, 6.74], [-9.33, -0.98, 7.04], [-6.72, 0.77, 6.89], [-10.8, -3.06, 6.72], [-4.99, 2.97, 7.32], [-6.13, 5.26, 7.07], [-2.16, 1.73, 7.74], [-12.03, -1.41, 8.32], [-7.93, -4.87, 8.92], [-9.18, -2.71, 9.0], [-7.46, -0.24, 9.07], [-3.42, 3.39, 9.18], [-4.81, 1.17, 9.31], [-10.05, -0.35, 9.52], [-5.76, 4.17, 9.93], [-1.95, 1.8, 10.56], [-12.95, -0.84, 10.93], [-10.96, -2.35, 11.21], [-8.29, -0.97, 11.31], [-4.27, 2.63, 11.34], [-6.61, 1.52, 11.44], [-8.73, -3.5, 11.68], [-3.75, 0.21, 12.09], [-5.64, 4.27, 12.75], [-1.51, 0.81, 13.15], [-2.79, 2.99, 13.4], [-9.16, -1.72, 13.52], [-5.11, 1.86, 13.51], [-13.69, -0.33, 13.61], [-11.72, -1.84, 13.93], [-8.28, -4.49, 14.28], [-3.62, 0.32, 14.94], [-6.58, 4.83, 15.36], [-4.59, 3.31, 15.56], [-10.02, -2.41, 15.8], [-5.96, 1.12, 15.68], [-1.03, 0.04, 15.74], [-2.31, 2.23, 15.9], [-12.65, -1.29, 16.55], [-8.12, -4.39, 17.08], [-10.62, -0.88, 17.98], [-4.46, 1.52, 17.67], [-10.79, -3.45, 17.99], [-6.74, 0.41, 18.01], [-8.21, -1.68, 17.81], [-5.31, 3.91, 18.2], [-1.91, 1.1, 18.15], [-7.58, 3.23, 6.55], [-11.41, 0.55, 6.74], [-2.11, -0.98, 7.04], [-7.56, -6.4, 6.89], [-3.58, -3.06, 6.72], [-5.83, -4.2, 7.32], [-6.97, -1.91, 7.07], [-9.38, 1.73, 7.74], [-4.81, -1.41, 8.32], [-7.09, 2.3, 8.92], [-8.34, 4.46, 9.0], [-6.62, 6.93, 9.07], [-4.26, -3.78, 9.18], [-12.03, 1.17, 9.31], [-2.83, -0.35, 9.52], [-6.6, -3.0, 9.93], [-9.17, 1.8, 10.56], [-5.73, -0.84, 10.93], [-3.74, -2.35, 11.21], [-7.45, 6.2, 11.31], [-5.11, -4.54, 11.34], [-7.45, -5.65, 11.44], [-7.89, 3.67, 11.68], [-10.97, 0.21, 12.09], [-6.48, -2.9, 12.75], [-8.73, 0.81, 13.15], [-10.01, 2.98, 13.39], [-1.93, -1.72, 13.52], [-12.33, 1.86, 13.51], [-6.47, -0.33, 13.61], [-4.49, -1.84, 13.9], [-7.44, 2.69, 14.27], [-10.85, 0.31, 14.95], [-7.43, -2.35, 15.34], [-5.43, -3.86, 15.55], [-2.79, -2.42, 15.78], [-13.18, 1.09, 15.68], [-8.24, 0.04, 15.72], [-9.53, 2.22, 15.88], [-5.43, -1.26, 16.43], [-7.27, 2.78, 17.07], [-3.42, -0.87, 17.89], [-11.69, 1.48, 17.64], [-9.92, 3.69, 17.98], [-13.97, 0.39, 18.02], [-7.39, 5.46, 17.85], [-6.11, -3.24, 18.07], [-9.12, 1.09, 18.12], [-7.84, 5.53, 31.84], [-8.09, -4.35, 31.85], [-13.89, 0.16, 31.85], [-2.04, 1.04, 31.85], [-8.56, -5.83, 29.57], [-8.31, 4.02, 29.56], [-2.52, -0.46, 29.56], [-6.29, 5.82, 29.56], [-8.77, 2.51, 27.24], [-0.96, -0.17, 27.24], [-6.75, 4.31, 27.24], [-7.01, -5.55, 27.24], [-7.82, 5.5, 24.9], [-8.07, -4.36, 24.9], [-13.86, 0.12, 24.9], [-2.03, 1.02, 24.9], [-8.51, -5.87, 22.61], [-8.28, 4.02, 22.62], [-2.48, -0.5, 22.61], [-6.25, 5.79, 22.56], [-12.73, -1.12, 20.1], [-0.92, -0.22, 20.27], [-9.61, -4.66, 20.31], [-2.92, -1.98, 20.16], [-11.87, 1.94, 31.84], [-4.07, -0.76, 31.85], [-9.86, 3.74, 31.85], [-6.07, -2.54, 31.85], [-4.53, -2.25, 29.57], [-12.34, 0.44, 29.56], [-6.54, -4.04, 29.56], [-10.32, 2.23, 29.56], [-12.8, -1.07, 27.24], [-4.99, -3.76, 27.24], [-10.78, 0.72, 27.24], [-2.98, -1.97, 27.24], [-11.85, 1.92, 24.9], [-4.04, -0.77, 24.9], [-9.83, 3.71, 24.9], [-6.06, -2.56, 24.9], [-4.54, -2.26, 22.51], [-12.33, 0.41, 22.52], [-6.53, -4.1, 22.58], [-10.31, 2.21, 22.61], [-8.69, 2.55, 20.52], [-4.99, -3.83, 20.23], [-5.53, -1.19, 19.37], [-6.98, -5.57, 20.03], [-6.66, 0.15, 31.84], [-5.24, 4.62, 31.85], [-4.66, 1.95, 31.85], [-7.24, 2.84, 31.85], [-5.7, 3.13, 29.57], [-7.13, -1.35, 29.56], [-7.72, 1.33, 29.56], [-5.12, 0.44, 29.56], [-7.6, -2.86, 27.24], [-6.17, 1.62, 27.24], [-5.58, -1.07, 27.24], [-4.15, 3.41, 27.24], [-6.64, 0.12, 24.9], [-5.22, 4.61, 24.9], [-4.63, 1.92, 24.9], [-7.23, 2.81, 24.9], [-5.67, 3.11, 22.63], [-7.1, -1.39, 22.59], [-7.68, 1.3, 22.6], [-5.13, 0.41, 22.59], [-3.64, 0.61, 20.51], [-6.14, 1.55, 20.08], [-6.71, 4.27, 20.25], [-8.09, -0.23, 20.29], [-10.69, -3.43, 31.84], [-9.27, 1.03, 31.85], [-8.69, -1.63, 31.85], [-11.27, -0.75, 31.85], [-9.73, -0.46, 29.57], [-3.1, 2.23, 29.56], [-11.75, -2.25, 29.56], [-9.15, -3.14, 29.56], [-3.57, 0.72, 27.24], [-10.2, -1.97, 27.24], [-9.61, -4.65, 27.24], [-8.18, -0.17, 27.24], [-10.67, -3.46, 24.9], [-9.25, 1.02, 24.9], [-8.66, -1.67, 24.9], [-11.26, -0.77, 24.9], [-9.72, -0.48, 22.62], [-3.09, 2.21, 22.62], [-11.72, -2.26, 22.52], [-9.14, -3.16, 22.61], [-7.59, -2.92, 20.44], [-10.14, -1.99, 20.17], [-10.75, 0.72, 20.27], [-4.12, 3.32, 20.26]], "relaxed_positions_A": [[-8.42, -3.94, 6.55], [-4.19, 0.55, 6.74], [-9.33, -0.98, 7.04], [-6.72, 0.77, 6.89], [-10.8, -3.06, 6.72], [-4.99, 2.97, 7.32], [-6.13, 5.26, 7.07], [-2.16, 1.73, 7.74], [-12.03, -1.41, 8.32], [-7.93, -4.87, 8.92], [-9.18, -2.71, 9.0], [-7.46, -0.24, 9.07], [-3.42, 3.39, 9.18], [-4.81, 1.17, 9.31], [-10.05, -0.35, 9.52], [-5.76, 4.17, 9.93], [-1.95, 1.8, 10.56], [-12.95, -0.84, 10.93], [-10.96, -2.35, 11.21], [-8.29, -0.97, 11.31], [-4.27, 2.63, 11.34], [-6.61, 1.52, 11.44], [-8.73, -3.5, 11.68], [-3.75, 0.21, 12.09], [-5.64, 4.27, 12.75], [-1.51, 0.81, 13.15], [-2.78, 3.0, 13.41], [-9.16, -1.73, 13.55], [-5.1, 1.87, 13.53], [-13.66, -0.33, 13.59], [-11.72, -1.85, 13.94], [-8.28, -4.48, 14.28], [-3.6, 0.31, 14.94], [-6.61, 4.82, 15.39], [-4.6, 3.34, 15.57], [-10.02, -2.39, 15.85], [-5.95, 1.13, 15.72], [-1.01, 0.06, 15.71], [-2.32, 2.23, 15.95], [-12.65, -1.28, 16.52], [-8.12, -4.4, 17.12], [-10.64, -0.86, 18.03], [-4.43, 1.5, 17.7], [-10.77, -3.45, 18.06], [-6.73, 0.41, 18.07], [-8.22, -1.66, 17.85], [-5.3, 3.92, 18.25], [-1.87, 1.07, 18.2], [-7.58, 3.23, 6.55], [-11.41, 0.55, 6.74], [-2.11, -0.98, 7.04], [-7.56, -6.4, 6.89], [-3.58, -3.06, 6.72], [-5.83, -4.2, 7.32], [-6.97, -1.91, 7.07], [-9.38, 1.73, 7.74], [-4.81, -1.41, 8.32], [-7.09, 2.3, 8.92], [-8.34, 4.46, 9.0], [-6.62, 6.93, 9.07], [-4.26, -3.78, 9.18], [-12.03, 1.17, 9.31], [-2.83, -0.35, 9.52], [-6.6, -3.0, 9.93], [-9.17, 1.8, 10.56], [-5.73, -0.84, 10.93], [-3.74, -2.35, 11.21], [-7.45, 6.2, 11.31], [-5.11, -4.54, 11.34], [-7.45, -5.65, 11.44], [-7.89, 3.67, 11.68], [-10.97, 0.21, 12.09], [-6.48, -2.9, 12.75], [-8.73, 0.81, 13.15], [-10.0, 3.0, 13.4], [-1.94, -1.72, 13.55], [-12.32, 1.86, 13.52], [-6.45, -0.33, 13.6], [-4.49, -1.84, 13.91], [-7.44, 2.69, 14.25], [-10.82, 0.3, 14.93], [-7.45, -2.34, 15.38], [-5.44, -3.84, 15.56], [-2.8, -2.39, 15.84], [-13.17, 1.1, 15.7], [-8.23, 0.07, 15.71], [-9.54, 2.23, 15.92], [-5.43, -1.24, 16.44], [-7.28, 2.79, 17.11], [-3.42, -0.87, 17.95], [-11.67, 1.47, 17.65], [-9.9, 3.68, 18.06], [-13.93, 0.39, 18.08], [-7.38, 5.51, 17.86], [-6.09, -3.24, 18.12], [-9.1, 1.09, 18.19], [-7.83, 5.55, 31.91], [-8.09, -4.32, 31.92], [-13.89, 0.19, 31.92], [-2.03, 1.07, 31.92], [-8.56, -5.81, 29.64], [-8.3, 4.05, 29.63], [-2.51, -0.43, 29.63], [-6.29, 5.85, 29.63], [-8.77, 2.54, 27.31], [-0.96, -0.15, 27.31], [-6.75, 4.34, 27.31], [-7.0, -5.52, 27.31], [-7.81, 5.53, 24.97], [-8.07, -4.33, 24.97], [-13.86, 0.15, 24.97], [-2.02, 1.05, 24.97], [-8.5, -5.85, 22.69], [-8.27, 4.05, 22.66], [-2.48, -0.47, 22.66], [-6.24, 5.8, 22.61], [-12.73, -1.08, 20.24], [-0.93, -0.18, 20.34], [-9.61, -4.64, 20.34], [-2.89, -1.98, 20.19], [-11.86, 1.97, 31.91], [-4.06, -0.73, 31.92], [-9.86, 3.77, 31.92], [-6.06, -2.51, 31.92], [-4.53, -2.22, 29.64], [-12.33, 0.47, 29.63], [-6.54, -4.02, 29.63], [-10.32, 2.26, 29.63], [-12.79, -1.04, 27.31], [-4.99, -3.73, 27.31], [-10.78, 0.75, 27.31], [-2.97, -1.94, 27.31], [-11.84, 1.95, 24.97], [-4.04, -0.74, 24.97], [-9.83, 3.74, 24.97], [-6.05, -2.54, 24.97], [-4.52, -2.24, 22.63], [-12.32, 0.44, 22.56], [-6.52, -4.07, 22.64], [-10.3, 2.23, 22.68], [-8.67, 2.55, 20.59], [-4.97, -3.79, 20.32], [-5.53, -1.18, 19.42], [-6.96, -5.54, 20.06], [-6.66, 0.18, 31.91], [-5.24, 4.64, 31.92], [-4.66, 1.98, 31.92], [-7.24, 2.86, 31.92], [-5.7, 3.16, 29.64], [-7.13, -1.33, 29.63], [-7.71, 1.36, 29.63], [-5.11, 0.47, 29.63], [-7.59, -2.83, 27.31], [-6.16, 1.65, 27.31], [-5.58, -1.04, 27.31], [-4.15, 3.44, 27.31], [-6.64, 0.15, 24.97], [-5.21, 4.63, 24.97], [-4.62, 1.95, 24.97], [-7.23, 2.84, 24.97], [-5.66, 3.14, 22.71], [-7.09, -1.37, 22.65], [-7.66, 1.33, 22.66], [-5.12, 0.43, 22.63], [-3.61, 0.64, 20.56], [-6.09, 1.56, 20.11], [-6.7, 4.29, 20.28], [-8.07, -0.2, 20.36], [-10.69, -3.41, 31.91], [-9.26, 1.06, 31.92], [-8.68, -1.6, 31.92], [-11.26, -0.72, 31.92], [-9.73, -0.43, 29.64], [-3.1, 2.26, 29.63], [-11.74, -2.22, 29.63], [-9.14, -3.12, 29.63], [-3.56, 0.75, 27.31], [-10.19, -1.94, 27.31], [-9.61, -4.63, 27.31], [-8.18, -0.15, 27.31], [-10.67, -3.43, 24.97], [-9.24, 1.05, 24.97], [-8.65, -1.64, 24.97], [-11.26, -0.74, 24.97], [-9.71, -0.46, 22.7], [-3.07, 2.23, 22.67], [-11.7, -2.24, 22.56], [-9.12, -3.13, 22.65], [-7.57, -2.9, 20.5], [-10.11, -1.97, 20.19], [-10.73, 0.74, 20.32], [-4.1, 3.36, 20.32]], "largest_force_eV_per_A": 0.045}, "run_times": ["structure search with the learned potential PET-MAD and D3 (192 atoms): 539 s on 16 vCPUs (AMD EPYC).", "r²SCAN+rVV10 relaxation of a slab in our DFT code, 7 runs (96 to 192 atoms): 65 to 665 s each on 16 vCPUs (AMD EPYC).", "r²SCAN+rVV10 single point of a slab in our DFT code, 3 runs (192 atoms): 318 to 565 s each on 60 vCPUs (Intel Xeon).", "r²SCAN+rVV10 single point of a slab in our DFT code, 4 runs (96 atoms): 76 to 235 s each on 16 vCPUs (AMD EPYC)."]}